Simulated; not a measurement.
{"formula": "Ca(OH)2", "space_group": "P-3m1", "property": "an error bar on a formation energy", "method": {"name": "BEEF-vdW's ensemble, starting from the crystal as relaxed in r²SCAN+rVV10", "program": "VASP 6.6.1", "settings": {"compare": "elements"}, "run_in": "BEEF-vdW", "as_run": ["Energies in BEEF-vdW, by VASP. Each spread is one standard deviation over its ensemble of functionals, with the structures and densities held.", "The crystal was relaxed again in BEEF-vdW, and its volume grew by 15.6%."], "by_quantity": ["formation energy: BEEF-vdW, with its ensemble's spread"], "in_general": "The crystal, its elements and competing phases are relaxed in BEEF-vdW, a trained functional with an ensemble of variants (Wellendorff et al., 2012). Of our 124 nonmagnetic compounds, 65% had a measured enthalpy within one spread. BEEF-vdW's formation enthalpies were 0.18 eV per atom too shallow for insulators, 0.12 for carbides, nitrides and borides, and about right for intermetallics. The spread misses errors that all variants share, as in NiO. VASP gives the energies, their parts, forces and stresses, and ASE makes the ensemble's members from the parts. Our own scripts step the structures to their minima, take differences between phases, and work out the members' spread and shares."}, "notes": ["Energies in BEEF-vdW, by VASP. Each spread is one standard deviation over its ensemble of functionals, with the structures and densities held.", "It wasn't set against any competing phase."], "caution": "Some of these results are doubtful; see the notes after them.", "structure": {"cell": {"a": 3.568, "c": 4.762}, "sites": [["Ca", "1a", 0, 0, 0], ["O", "2d", "1/3", "2/3", 0.2402], ["H", "2d", "1/3", "2/3", 0.4426]], "relaxed_in": "r²SCAN+rVV10", "starting_structure": "a measured one from the Crystallography Open Database"}, "values": {"formation_energy_in_BEEF-vdW_in_eV_per_atom": "-1.901 (relaxed again to a c axis 10% longer than its ground state's)", "spread_of_the_formation_energy_over_BEEF-vdW's_ensemble_in_eV_per_atom": "0.174 (relaxed again to a c axis 10% longer than its ground state's)"}, "notes_on_the_results": {"notes": ["The crystal was relaxed again in BEEF-vdW, and its volume grew by 15.6%.", "Formation energy: −1.901 eV per atom, with a spread of 0.174, from fcc Ca (space group Fm-3m), O₂ molecules and H₂ molecules.", "In BEEF-vdW the crystal relaxed again to a c axis 10% longer than its ground state's. So a difference from a value for the ground state's structure may be partly the structure's."], "on_the_method": {"uncertainty_of_the_calculation": {"formation energy": "0.17 eV per atom"}}}, "run_times": {"this_calculation": ["VASP, BEEF-vdW single point (5 atoms, 100 k-points, light settings): 10 s on 16 vCPUs (Intel Xeon).", "The learned potential PET-OMat, finite-difference Hessian to precondition DFT's relaxation, 3 runs (5 atoms): 8 to 10 s each on 4 vCPUs, summing to 28 s.", "VASP, BEEF-vdW relaxation, 3 runs (5 atoms): from 40 s (100 k-points, 3 steps) to 53 s (100 k-points, 7 steps) on 16 vCPUs, summing to 2.2 min.", "VASP, BEEF-vdW single point with its error ensemble, 4 runs: from 15 s (5 atoms, 384 k-points) to 4.4 min (2 atoms, 1 k-point, spin-polarised) on 16 vCPUs, summing to 7.3 min.", "Together these used 2.6 vCPU-hours."]}}